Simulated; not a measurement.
{"formula": "TlICl5", "space_group": "C2/c", "property": "band gap", "method": {"name": "HSE06, without phonons or spin–orbit coupling, but for the values that name the coupling", "program": "dft", "known_error": "In our tests HSE06 closed several narrow gaps, of up to 0.3 eV, and an optical one of 0.75 eV. A zero can also be false where the real crystal has a lower symmetry."}, "notes": ["The calculation keeps the crystal's symmetry, so it could miss a gap that needs orbitals or charges to order, or atoms to pair."], "caution": "The crystal's structure or ground state is in some doubt; see the notes after the results.", "values": {"band_gap_eV": 0.0, "band_gap_with_spin_orbit_eV": 0.0}, "structure": {"cell": {"a": 14.095, "b": 5.205, "c": 11.748, "beta": 101.5}, "sites": [["Tl", "4e", 0, 0.4039, 0.25], ["I", "4c", 0.25, 0.25, 0], ["Cl", "4e", 0, -0.0994, 0.25], ["Cl", "8f", 0.0844, 0.294, 1.0442], ["Cl", "8f", 0.2116, 0.6044, 0.8504]], "relaxed_in": "r²SCAN+rVV10", "starting_structure": "a calculated one from the Alexandria database"}, "ground_state": {"method": "r²SCAN+rVV10", "program": "dft", "energy_above_hull_meV_per_atom": 96, "band_gap_eV": 0.0, "band_gap_with_spin_orbit_eV": 0.0, "magnetic_order": "none"}, "notes_on_the_results": {"notes": ["When HSE06 is made self-consistent with spin–orbit coupling, there is still no gap.", "The remaining notes are on the crystal's structure and ground state.", "The crystal's relaxation moved far from the starting structure.", "The crystal's strongest bonds, judged by their lengths, formed layers before its relaxation, and now form a three-dimensional network.", "In our runs, under 1% of the halogen-rich crystals that began from a measured structure were metals without moments. So the real crystal may distort, split its valences or take moments, and have a gap, though HSE06 seldom opened one in such a metal's own structure."]}, "run_times": {"this_property": ["HSE06 single point with band energies (14 atoms, 50 k-points, bands at 6 k-points): 1.9 min on 32 vCPUs (AMD EPYC).", "r²SCAN+SOC single point with band energies (14 atoms, 80 k-points, with a search for the band edges): 16 min on 16 vCPUs (AMD EPYC).", "HSE06+SOC single point with band energies (14 atoms, 50 k-points, bands at 2 k-points): 73 min on 32 vCPUs (Intel Xeon).", "r²SCAN single point (14 atoms, 24 k-points): 35 s on 4 vCPUs (Intel Xeon).", "r²SCAN single point (14 atoms, 225 k-points): 11 s on 16 vCPUs (AMD EPYC).", "r²SCAN single point with band energies (14 atoms, 120 k-points, bands at 193 k-points): 39 s on 16 vCPUs (Intel Xeon).", "Together these used 45 vCPU-hours."]}}